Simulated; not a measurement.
{"formula": "LiRuCl2F4", "space_group": "P-42_1m", "property": "Bader charges", "method": {"name": "r²SCAN+rVV10, with Bader's analysis of the density", "program": "our DFT code", "known_error": "In our tests on over 100 crystals, our DFT code's and VASP's mean charges of an element differed by 0.01 e in the median, and by about 0.3 e at most, in perchlorates, where our DFT code's match a calculation with all the electrons."}, "notes": ["Sites are numbered by element in the order of the structure's list, and are given only where an element's atoms differ by 0.05 e or more.", "A Bader charge is not an oxidation state: in a salt it's usually smaller, and in an alloy it also counts how the atoms share the space.", "Our own script averages the atoms' charges, and gives any maximum of the density on a bond between two like atoms of a non-metal or metalloid to those atoms.", "The remaining notes are on the crystal's structure and ground state.", "Without a U, the gap in r²SCAN+rVV10 of a compound with moments on an open d shell can be several times too narrow.", "r²SCAN+rVV10 can choose the wrong magnetic order, or give one to a crystal that really has none."], "caution": "The crystal's structure or ground state is in some doubt; see the notes after the results.", "structure": {"cell": {"a": 4.833, "c": 10.116}, "sites": [["Li", "2c", 0, 0.5, 0.0811], ["Ru", "2c", 0, 0.5, 0.7795], ["Cl", "4e", 0.2315, 0.7315, 0.6272], ["F", "4e", 0.1896, 0.6896, 0.9234], ["F", "4e", 0.225, 0.725, 0.2051]], "relaxed_in": "r²SCAN+rVV10", "starting_structure": "a calculated one, made by putting other elements into a structure from the Materials Project or the Crystallography Open Database and relaxing it with the learned potential PET-OMat"}, "values": {"mean_charges_e": {"Li": 0.93, "Ru": 2.13, "Cl": -0.25, "F": -0.64}, "charges_of_unlike_sites_e": {"F1": -0.66, "F2": -0.61}, "mean_basin_volumes_Å3": {"Li": 3.1, "Ru": 10.3, "Cl": 25.3, "F": 13.6}}, "ground_state": {"method": "r²SCAN+rVV10", "program": "our DFT code", "energy_above_hull_meV_per_atom": 1, "magnetic_order": "antiferromagnetic"}, "notes_on_the_results": {"notes": ["The remaining notes are on the crystal's structure and ground state.", "The ground state leaves out spin–orbit coupling, which is strong on Ru, and can change or remove the moments, and with them the order and any gap."]}, "run_times": {"this_property": ["Our DFT code, r²SCAN+rVV10 single point with Bader charges (32 atoms, 90 k-points, spin-polarised): 49 s on 16 vCPUs (Intel Xeon)."]}}